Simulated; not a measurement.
{"property": "adsorption energy", "adsorbate": "BuNH2", "adsorbate_name": "butylamine", "adsorbate_formula": "C4H11N", "surface": "α-cristobalite SiO₂(101) with 4.9 single silanols per nm²", "series": ["Adsorption of ammonia and the primary amines, RNH2, on α-cristobalite SiO₂(101) with 4.9 single silanols per nm², changing the group R", "Adsorption of butyl compounds, BuX, on α-cristobalite SiO₂(101) with 4.9 single silanols per nm², changing the head group X", "Adsorption of BuNH2 on hydroxylated crystalline oxides, changing the oxide", "Adsorption of BuNH2 on the metals, nitrides and oxides that meet in selective deposition, changing the surface"], "definition": "The energy of the slab with one adsorbate, less those of the relaxed clean slab and the free adsorbate, so that a negative one means binding. It has no zero-point, thermal or spin–orbit term.", "method": "Plane-wave PAW DFT, with a dipole correction and Gaussian smearing of 0.01 eV, extrapolated to none. r²SCAN+rVV10 relaxed the slabs at a cutoff of 570 eV with the Γ point. rev-vdW-DF2, RPBE-D3, HSE06-D3 and ωB97M-V are self-consistent single points on those structures, at 510 eV (570 for ωB97M-V). D3 is the dftd3 library's, with zero damping for RPBE and Becke–Johnson damping for HSE06. The free adsorbate is in a box, at Γ, relaxed from a conformer that the learned potential OrbMol chose. The DFT code's cutoffs are the middle of a smooth edge, and its single points have its search for lower electronic states. The slab's runs have no spin, and that with the adsorbate was tested for a magnetic state.", "slab": "The slab was cut from the bulk crystal, with two sheets of tetrahedra. Its lowest layers are held at the bulk's places, and their cut bonds are capped with H. Its top was annealed with the learned potential PET-MAD-S 1.6, and r²SCAN+rVV10 then chose among several forms. Its cell has 64 O, 32 Si and 16 H, and one adsorbate on one side, which is 0.61 per nm².", "search": "The learned potential PET-MAD with D3 and another learned potential proposed poses from 240 starts and 48 further moves. DFT took a few steps in 10 trials, and went on to relax 4. The search was for the whole molecule, and didn't look for its reactions, whose products may lie much lower. Starts were put in contact, so a barrier may lie between the gas and a structure here.", "known_errors": "Against 14 measured energies of small molecules on hydroxylated silica, r²SCAN+rVV10 failed our check. It missed them by 0.51 eV on average (95% of their mean), mostly binding too strongly, and changes between like cases by 0.30 eV (326%). The other methods' errors in the energies were 83% in rev-vdW-DF2, 78% in RPBE-D3, 101% in HSE06-D3 and 93% in ωB97M-V. All but one of those cases set a powder against the best site of a small patch of glass, which has deep hollows and strained Si. They leave out additions across a Si–O bond, by a rule made after the first results. On quartz, the one crystal, r²SCAN+rVV10's error was 5%. In 76 adsorptions of molecules on silicon and, less often, its oxide and nitride, mostly weak ones, the mean differences from our values corrected to CCSD(T) were 8% (0.05 eV) for r²SCAN+rVV10, 10% for rev-vdW-DF2, 12% for ωB97M-V, 15% for RPBE-D3 and 17% for HSE06-D3. In 70 random cases, two searches that were at least as thorough as this one differed by over 0.05 eV in five (by up to 1.2 eV, or about 50%), and in a sixth only one of them found a minimum with the molecule whole. So a lower structure is missed in a few per cent or more. In 25 cases, 1.3 to 2 times the area moved the energy by 0.02 eV on average (1%), and 0.19 at most. In 27 cases on nine crystalline faces, a slab half as thick again moved it by 0.01 eV on average (1%) and 0.08 at most, but on rutile TiO₂(110) the thickness moved it by up to 0.3 eV (12%).", "adsorption_energy_eV": {"r²SCAN+rVV10": -1.05, "rev-vdW-DF2": -1.01, "RPBE-D3": -0.99, "HSE06-D3": -1.04, "ωB97M-V": -0.97}, "agreement": "The 5 functionals agree on the sign. They span 0.08 eV, or 8% of r²SCAN+rVV10's value.", "log10_of_the_desorption_rate_per_s": {"about": "Only an estimate, which takes the binding energy for the barrier. Its prefactor of 1e16 per second is assumed, and could be off by two or three powers of ten. Each 0.1 eV of error in the energy is about another, and r²SCAN+rVV10 mostly binds too strongly, so the true rate is probably higher, and may lie outside the range. A reaction may come first.", "150 °C": {"r²SCAN+rVV10": 3, "range_over_the_functionals": [3, 4]}, "300 °C": {"r²SCAN+rVV10": 7, "range_over_the_functionals": [7, 7]}}, "in_r²SCAN+rVV10": {"geometry": {"about": "A bond here is a distance within 0.4 Å of the sum of two covalent radii, or 0.3 Å with H.", "binding": "No atom of it is within bonding distance of the surface. It donates 1 hydrogen bond and accepts 1 hydrogen bond.", "hydrogen_bonds_ang": [{"surface O–H···N": 1.5}, {"adsorbate N–H···O": 2.24}], "height_of_its_lowest_C_over_the_outermost_O_ang": 1.36, "its_most_changed_bonds_free_and_adsorbed_ang": {"C–N": [[1.461, 1.478]]}, "largest_move_in_the_slab_but_for_H_ang": {"O": 0.27}, "shortest_distance_to_its_periodic_images_ang": 6.97}, "parts_of_the_energy_eV": {"straining_the_slab": 0.45, "straining_the_adsorbate": 0.02, "joining_the_two_in_those_shapes": -1.52}, "rVV10's_term_within_the_whole_eV": -0.29, "bader_charges_e": {"net_on_the_adsorbate's_atoms": 0.12, "at_its_closest_bonds_before_and_after": {"surface H (which had bonds to 1 O)": [0.62, 0.62], "adsorbate N (which had bonds to 1 C and 2 H)": [-1.04, -1.08], "adsorbate H (which had bonds to 1 N)": [0.34, 0.41], "surface O (which had bonds to 1 H and 1 Si)": [-1.45, -1.45]}}, "dipole_of_the_free_adsorbate_debye": 1.37, "shift_of_the_vacuum_level_on_adsorption_eV": -0.4, "other_relaxed_structures": [{"binding": "No atom of it is within bonding distance of the surface. It accepts 1 hydrogen bond.", "energy_from_the_same_zero_eV": -1.04}], "structure": {"about": "In Å, from the slab's nearest atom, with z along the outward normal.", "cell_ang": [[12.857, 0.0, 0.0], [-2.052, 12.692, 0.0], [0.0, 0.0, 29.0]], "adsorbate": ["C 2.06 4.33 1.82", "C 2.60 3.04 1.22", "C 1.65 1.87 1.39", "C 2.18 0.59 0.78", "N 1.16 -0.48 0.82", "H 1.12 4.62 1.34", "H 1.88 4.23 2.89", "H 2.77 5.15 1.69", "H 2.79 3.18 0.15", "H 3.57 2.80 1.66", "H 0.68 2.11 0.93", "H 1.45 1.70 2.46", "H 2.42 0.76 -0.28", "H 3.11 0.28 1.27", "H 1.55 -1.35 0.45", "H 0.90 -0.66 1.79"], "nearest_atoms_of_the_slab": ["H 0.00 0.00 0.00", "O 3.10 -2.64 -0.52", "O -0.79 0.36 -0.62", "O 5.13 3.45 -0.95", "O 0.77 2.16 -1.91", "H 2.19 6.63 -0.56", "H -0.81 -2.05 -0.80", "H 2.90 -3.58 -0.47", "O 1.92 -1.15 -2.35", "O 3.30 2.38 -2.59", "O -0.52 -2.96 -0.91", "O 1.28 6.62 -0.91", "Si 3.26 -1.98 -1.99", "O 1.91 4.53 -2.46", "H 4.89 5.86 -0.49", "O 4.50 -0.95 -1.94", "Si 1.82 2.97 -2.86", "Si -0.49 1.14 -1.99", "Si 4.86 2.75 -2.40", "O 4.56 6.76 -0.60", "H 6.05 3.42 -0.65"]}}, "orbital_levels_from_the_vacuum_eV": {"about": "A thin slab's edges differ from a thick crystal's, and may be those of either face. An empty level within 1.2 eV of the vacuum is left out.", "r²SCAN+rVV10": {"clean_slab_over_the_whole_zone": {"highest_filled": -8.31, "lowest_empty": -1.59}, "free_adsorbate": {"highest_filled": -5.62}, "with_the_adsorbate_on_the_mesh": {"highest_filled": -6.93, "shares_of_those_on_the_adsorbate": [0.7]}}, "HSE06": {"clean_slab_over_the_whole_zone": {"highest_filled": -9.17, "lowest_empty": -1.4}, "free_adsorbate": {"highest_filled": -6.42}, "with_the_adsorbate_on_the_mesh": {"highest_filled": -7.69, "shares_of_those_on_the_adsorbate": [0.71]}}}, "runs_below": "They are those on the slab with its adsorbate, and any that ran out of memory. The references' had like inputs, and are left out with their warnings. The first steps were stopped after six on purpose, which the DFT code can call a failure.", "run_times": ["relaxations with a learned potential, and not DFT (128 atoms): 39 s on one shared H100.", "search for poses with the learned potential PET-MAD-S 1.6.0 and D3 (128 atoms): 1,426 s on 16 vCPUs (AMD EPYC).", "r²SCAN+rVV10 first steps from several poses in the DFT code, 3 runs (128 atoms): 168 to 432 s each on 8 vCPUs (AMD EPYC).", "r²SCAN+rVV10 relaxation, 4 runs (128 atoms): 160 to 228 s each on 8 vCPUs (AMD EPYC).", "r²SCAN+rVV10 single point, 2 runs (128 atoms): 156 to 219 s each on 8 vCPUs (AMD EPYC).", "rev-vdW-DF2 and RPBE single points (128 atoms): 50 s on 8 vCPUs (AMD EPYC).", "HSE06 single point (128 atoms): 15 s on one H200.", "ωB97M-V single point (128 atoms): 22 s on one H200."]}